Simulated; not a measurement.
{"formula": "Hf2CBi", "space_group": "P6_3/mmc", "property": "electric field gradients and quadrupole couplings", "method": {"name": "r²SCAN", "program": "dft", "known_error": "In our tests on 74 crystals, 83 quadrupole couplings of various elements lay typically 10% from the measured ones, and within 25% four times in five, though small ones can be far off."}, "notes": ["The gradients are for atoms at rest. Vzz is the tensor's principal value of largest size. A coupling is the size of eQVzz/h, for the isotope's tabulated quadrupole moment Q (Stone, IAEA, INDC(NDS)-0833, 2021, and for Bi arXiv:2503.19488). The gradients are calculated with harder PAW data than usual, which can change the gradients at elements other than Bi by about a tenth.", "Spin–orbit coupling is left out, which can move the gradients at and beside Hf and Bi. In our tests it moved some heavy elements' by next to nothing, and Bi's in Bi₂Se₃ by over half."], "caution": "Some of these results are doubtful; see the notes after them.", "values": {"sites": {"Hf": {"Vzz_1e21_V_per_m2": 8.58, "asymmetry": 0.0, "isotope": "177Hf", "quadrupole_coupling_size_MHz": 699, "highest_NQR_line_MHz": 150}, "C": {"Vzz_1e21_V_per_m2": 0.07, "asymmetry": 0.0}, "Bi": {"Vzz_1e21_V_per_m2": -41.4, "asymmetry": 0.0, "Vzz_axis": "along c", "isotope": "209Bi", "quadrupole_coupling_size_MHz": 422, "highest_NQR_line_MHz": 70.3}}}, "structure": {"cell": {"a": 3.443, "c": 14.135}, "sites": [["Hf", "4f", "1/3", "2/3", 0.5824], ["C", "2a", 0, 0, 0], ["Bi", "2c", "1/3", "2/3", 0.25]], "relaxed_in": "r²SCAN", "starting_structure": "a calculated one, made by putting other elements into a structure from the Materials Project or the Crystallography Open Database and relaxing it with the learned potential PET-OMat"}, "ground_state": {"method": "r²SCAN", "program": "dft", "energy_above_hull_meV_per_atom": 28, "magnetic_order": "none"}, "notes_on_the_results": {"notes": ["By Löwdin's projections, Bi's p orbital along the axis of Vzz holds 1.31 electrons, and the two across it 1.10 each on average. These counts move charge from anions to cations, so they compare only between sites with like neighbours, and to about 0.03 electron. In our tests such counts followed large changes of a gradient, but not always those of about 10%.", "At Hf and C, a coarser mesh of k-points may change the gradient by up to a quarter, or by 0.04 × 10²¹ V/m² where it is small."]}, "run_times": {"this_property": ["r²SCAN single point with electric field gradients (8 atoms, 3,456 k-points, 800 eV cutoff): 28 s on 16 vCPUs (AMD EPYC).", "r²SCAN single point with electric field gradients (8 atoms, 1,805 k-points, 800 eV cutoff): 56 s on 4 vCPUs (AMD EPYC).", "r²SCAN single point (8 atoms, 784 k-points): 24 s on 4 vCPUs (AMD EPYC).", "Together these used 13 vCPU-minutes."]}}